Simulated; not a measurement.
{"formula": "ScMgPdGa", "space_group": "F-43m", "property": "optical response and colour of a metal", "method": {"name": "r²SCAN", "program": "dft", "known_error": "In our tests on 21 metals, its reflectance near 633 nm missed the measured one by 4 percentage points in the median, but by 19 to 28 in copper, TiN and AuAl₂, and in an earlier test by 38 in VN."}, "notes": ["The spectrum is that of independent particles, without local fields or spin–orbit coupling. The free electrons' damping isn't calculated, but taken as 0.1 eV. The transitions between bands are smeared by 0.1 eV, and their lifetimes, which would smooth peaks and dips, are left out.", "A reflectance is a flat surface's at normal incidence, and the colour is that of its mirror reflection in daylight. They and ε are means over polarisations. The film is free-standing and has that mean ε, and the sunlight is AM1.5G. The sphere is far smaller than the wavelength, and a value for a range is a mean over photon energy. The dip is the lowest clear local minimum from 390 to 750 nm, and its place is only rough.", "The lowest plasmon is taken as the first energy at which ε₁ rises through zero with an ε₂ under 2, or under 5 if that zero is sharp. The strongest peak of energy loss can lie far higher. Over 8 eV ε₁ often grazes zero, so the plasmon can be many eV wide, and another zero could have counted. Its energy hasn't been tested against measurement."], "values": {"unscreened_plasma_energy_of_free_electrons_eV": 5.79, "lowest_plasmon_eV": 12.78, "interband_onset_eV": null, "reflectance_percent": {"450 nm": 28, "550 nm": 41, "633 nm": 55, "650 nm": 58}, "permittivity_at_633_nm": {"ε1": -4.7, "ε2": 7.6}, "dip_in_reflectance": {"wavelength_nm": 460, "reflectance_percent": 27}, "interband_ε2": {"0.5 eV": 24, "0.75 eV": 54, "1 eV": 36, "1.25 eV": 19, "1.5 eV": 10, "2 eV": 7.2, "3 eV": 10, "5 eV": 12}, "plasmonic_quality_−ε1/ε2_at_633_nm": 0.62, "colour_CIELAB": {"L*": 71, "a*": 9, "b*": 17, "C*": 19}, "sunlight_absorbed_by_an_opaque_piece_percent": 38, "daylight_through_a_10_nm_film_percent": 51, "absorption_of_a_small_sphere_in_water_um2_per_um3": {"400 to 700 nm": 24, "700 to 1350 nm": 5.2}, "mean_interband_ε2_from_800_to_2500_nm": 31}, "structure": {"cell": {"a": 6.53}, "sites": [["Sc", "4a", 0, 0, 0], ["Mg", "4b", 0.5, 0.5, 0.5], ["Pd", "4c", 0.25, 0.25, 0.25], ["Ga", "4d", 0.75, 0.75, 0.75]], "relaxed_in": "r²SCAN", "starting_structure": "a calculated one from the Alexandria database"}, "ground_state": {"method": "r²SCAN", "program": "dft", "energy_above_hull_meV_per_atom": 45, "magnetic_order": "none"}, "notes_on_the_results": {"notes": ["The mean ε₁ first rises through zero at 2.39 eV, but with an ε₂ of 6.3 that is too damped to count as a plasmon. The lowest zero that is sharp, or has little loss, is the plasmon at 12.78 eV.", "Up to 8 eV, the mean ε₂ of the transitions between bands has local peaks of 54 at 0.8 eV, 17 at 3.3 eV and 12 at 4.9 eV. It is already over 1 at 0.3 eV, the lowest energy that is looked at, so no onset is given. A clear window, in which it stays under 1 just above the plasmon, is looked for only where the plasmon lies under 5 eV.", "Between 0.5 and 5 eV, a small sphere of it in water absorbs with its most prominent peak at 2.24 eV, where its cross-section for each volume is 33 μm² per μm³ and ε is −1.7 + 6.7i. By 5 eV that cross-section has risen further, to 44. The sphere's plasmon needs ε₁ near −3.5 and a small ε₂."]}, "run_times": {"this_property": ["r²SCAN single point with independent-particle optics (4 atoms, 1,024 k-points, 59 bands, k·p interpolation between the k-points): 26 s on 4 vCPUs (AMD EPYC)."]}}